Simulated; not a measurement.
{"formula": "C19H11Cl2MnN3", "space_group": "P-1", "property": "magnetic ordering temperature, exchange couplings and magnons", "method": {"name": "r²SCAN+rVV10 fit to collinear orders' energies, with a classical Monte Carlo", "program": "The DFT code and UppASD 6.0.2", "known_error": "On insulators in our tests, it came within a quarter of the measured ordering temperature for 8 of 17, and was mostly too high."}, "notes": ["These values belong to the calculated collinear order, which may well not be the real one, and another order would have others.", "The couplings are from the energies of collinear orders, with the relaxed crystal held. 21 runs were made, in cells of up to 144 atoms. The k-meshes have 8 to 18 points.", "The model leaves out anisotropy, which can hold a collinear order against a small gain.", "The Curie–Weiss temperature is much rougher than an ordering temperature, and can have the wrong sign where couplings compete.", "A coupling's neighbours are the number of such pairs that an atom of its first site has, on average.", "With the same couplings, quantum spins S would have mean-field and Curie–Weiss temperatures (S + 1)/S times as large as these classical ones.", "For Cr, Mn, Fe and Ni, r²SCAN's couplings are about 1.2 to 2.2 times too strong (judging by Alaei et al., arXiv:2504.15764). Classical spins order too low, which partly hides that in the temperature.", "The remaining notes are on the crystal's structure and ground state.", "Without a U, the gap in r²SCAN+rVV10 of a compound with moments on an open d shell can be several times too narrow.", "r²SCAN+rVV10 can choose the wrong magnetic order, or give one to a crystal that really has none."], "caution": "Some of these results are doubtful; see the notes after them.", "structure": {"cell": {"a": 7.182, "b": 9.358, "c": 12.622, "alpha": 96.75, "beta": 97.06, "gamma": 108.69}, "sites": [["Mn", "2i", 0.0029, 0.21, 0.2604], ["C", "2i", 0.0244, 0.3438, 0.8055], ["C", "2i", 0.0509, 0.5009, 0.8066], ["C", "2i", 0.0945, 0.7599, 0.2855], ["C", "2i", 0.1361, 0.5466, 0.3635], ["C", "2i", 0.1183, 0.3013, 0.8974], ["C", "2i", 0.1761, 0.7069, 0.3726], ["C", "2i", 0.1654, 0.6138, 0.898], ["C", "2i", 0.2071, 0.4827, 0.451], ["C", "2i", 0.2213, 0.2681, 0.5172], ["C", "2i", 0.2297, 0.4088, 0.9839], ["C", "2i", 0.2562, 0.5678, 0.9869], ["C", "2i", 0.2732, 0.8647, 0.9799], ["C", "2i", 0.2908, 0.8025, 0.4712], ["C", "2i", 0.3162, 0.5809, 0.5475], ["C", "2i", 0.3299, 0.3558, 0.6166], ["C", "2i", 0.357, 0.7422, 0.5551], ["C", "2i", 0.3642, 0.6834, 0.075], ["C", "2i", 0.3711, 0.8315, 0.0719], ["C", "2i", 0.379, 0.5125, 0.6321], ["N", "2i", 0.0289, 0.4479, 0.2755], ["N", "2i", 0.1617, 0.3291, 0.4356], ["N", "2i", 0.1752, 0.7596, 0.8941], ["H", "2i", 0.1205, 0.8813, 0.2883], ["H", "2i", 0.0976, 0.1812, 0.8967], ["H", "2i", 0.1805, 0.1444, 0.5046], ["H", "2i", 0.2736, 0.9801, 0.9766], ["H", "2i", 0.297, 0.3737, 0.0535], ["H", "2i", 0.3196, 0.9246, 0.4796], ["H", "2i", 0.3715, 0.2967, 0.6792], ["H", "2i", 0.4407, 0.8156, 0.6303], ["H", "2i", 0.4387, 0.6548, 0.1454], ["H", "2i", 0.4491, 0.922, 0.1398], ["H", "2i", 0.4654, 0.5848, 0.7073], ["Cl", "2i", 0.2221, 0.0143, 0.7061], ["Cl", "2i", 0.2613, 0.1563, 0.1865]], "relaxed_in": "r²SCAN+rVV10", "starting_structure": "a measured one from the Crystallography Open Database"}, "values": {"curie_temperature_K": null, "mean_field_temperature_K": null, "curie_weiss_temperature_K": 0.05, "model_keeps_the_order": false, "magnon_bandwidth_meV": null, "mean_spins_with_what_they_induce_μB": {"Mn": 5.0}, "chief_couplings": [{"pair": "Mn–Mn", "distance_Å": 7.18, "neighbours": 2, "J_meV": 0.01}, {"pair": "Mn–Mn", "distance_Å": 7.24, "neighbours": 1, "J_meV": -0.03}, {"pair": "Mn–Mn", "distance_Å": 7.59, "neighbours": 1, "J_meV": -0.02}, {"pair": "Mn–Mn", "distance_Å": 7.65, "neighbours": 1, "J_meV": 0.24}, {"pair": "Mn–Mn", "distance_Å": 8.59, "neighbours": 1, "J_meV": -0.02}, {"pair": "Mn–Mn", "distance_Å": 8.65, "neighbours": 1, "J_meV": -0.05}, {"pair": "Mn–Mn", "distance_Å": 9.01, "neighbours": 1, "J_meV": -0.05}, {"pair": "Mn–Mn", "distance_Å": 9.36, "neighbours": 2, "J_meV": -0.04}]}, "ground_state": {"method": "r²SCAN+rVV10", "program": "dft", "energy_above_hull_meV_per_atom": 183, "magnetic_order": "ferromagnetic", "kind_of_order_is_decided_in_this_method": false}, "notes_on_the_results": {"notes": ["They are fitted to E = −Σ J e·e over pairs of unit vectors, so a positive J favours parallel spins. There are 8 couplings, out to 9.4 Å, which take in those of longer bonds. The fit misses the energies by 0.01 meV per spin, where those energies span 0.40 meV per spin. One of the orders lies 0.19 meV per spin below the calculated order.", "All of one atom's couplings add up to: Mn +0.01 meV.", "Cooled in UppASD, the model ends in another collinear order, 0.20 meV per spin below this order. That gain is 96.8% of the cooled state's energy. In that state the Mn–Mn pairs at 8.65 Å that are parallel in this order have a mean cosine of −1.00, and the Mn–Mn pairs at 9.36 Å that are parallel in this order have a mean cosine of −1.00.", "In a classical Monte Carlo (UppASD) the cooled state orders at 0.71 K, against 1.6 K in mean field. Since that state isn't the collinear order that was calculated, neither of its temperatures is given as a value. In one direction the order has next to no stiffness, so the Monte Carlo's figure depends much on the shape of the sample that was simulated, and isn't given as a value.", "The remaining notes are on the crystal's structure and ground state.", "Its volume ends 6% smaller than in the measured structure from which it began. The calculation leaves out thermal and zero-point expansion.", "The magnetic order is undecided, since the lowest states are too close to rank with confidence. The spins lie 7.2 Å or more apart and hardly couple, so they would be paramagnetic at all but the lowest temperatures.", "The gap depends on the order: in r²SCAN+rVV10 and on the same k-points, another state, with opposed spins and no net moment, has a gap that is 0.08 eV wider."]}, "run_times": {"this_property": ["r²SCAN+rVV10 single point, 21 runs (spin-polarised): from 20 s (72 atoms, 18 k-points) to 2.1 min (144 atoms, 12 k-points) on 16 vCPUs, summing to 15 min.", "UppASD, classical Heisenberg Monte Carlo temperature scan with the model's ground state (2 spins and 10 couplings per cell, supercells of some thousands of spins): 35 s on 16 vCPUs (AMD EPYC).", "Together these used 4.2 vCPU-hours."]}}